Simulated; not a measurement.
{"formula": "YF3", "space_group": "P6_3cm", "property": "band gap", "method": {"name": "HSE06, without phonons or spin–orbit coupling, but for the values that name the coupling", "program": "dft"}, "values": {"band_gap_eV": 10.08, "gap_type": "indirect, but nearly direct", "valence_top_at": "Γ", "conduction_bottom_at": "M", "least_direct_gap_eV": 10.1, "least_direct_gap_at": "Γ", "band_gap_with_spin_orbit_eV": 10.07}, "structure": {"cell": {"a": 6.763, "c": 6.949}, "sites": [["Y", "6c", 0.3245, 0, 0], ["F", "2a", 0, 0, 0.0734], ["F", "4b", "1/3", "2/3", 0.4561], ["F", "6c", 0.2716, 0, 0.3311], ["F", "6c", 0.3852, 0, 0.6737]], "relaxed_in": "r²SCAN", "starting_structure": "a guess, made by putting other elements into another crystal's structure, and relaxing or resizing it with learned potentials"}, "ground_state": {"method": "r²SCAN", "program": "dft", "energy_above_hull_meV_per_atom": 29, "band_gap_eV": 8.52, "magnetic_order": "none"}, "notes_on_the_results": {"notes": ["The gap with spin–orbit coupling is HSE06's, less the 0.01 eV that the coupling takes from the gap in r²SCAN on this structure.", "The remaining notes are on the crystal's structure and ground state.", "The crystal lies 29 meV per atom above another structure of this formula, a measured one (COD 4124705) in space group Pnma."], "on_the_method": {"known_error": "In our tests on 19 halides to which it gave over 6 eV, HSE06 was 2 eV narrower than the measured gap on average."}}, "run_times": {"this_property": ["HSE06 single point with band energies (24 atoms, 3×3×3 k-mesh, bands at 4 k-points): 17 s on 16 vCPUs (AMD EPYC).", "r²SCAN+SOC single point with band energies (24 atoms, 4×4×4 k-mesh, with a search for the band edges over many further k-points): 37 s on 16 vCPUs (AMD EPYC).", "Together these used 14 vCPU-minutes.", "Of these, the runs added for a study of the band edges with spin–orbit coupling (methods run: r²SCAN+SOC) used 9.9 vCPU-minutes.", "A calculation may also rest on runs that weren't added for it."]}}